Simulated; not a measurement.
{"formula": "Sc12Co6Pt", "space_group": "Im-3", "property": "electric field gradients and quadrupole couplings", "method": {"name": "r²SCAN", "program": "dft", "known_error": "In our tests on 74 crystals, none a known magnet or with a U, 83 quadrupole couplings lay typically 10% from the measured ones, but small ones can be far off, and in four salts with nearly degenerate d orbitals Fe's Mössbauer splittings were mostly 1.6 to 3 times too large."}, "notes": ["The gradients are for atoms at rest. Vzz is the tensor's principal value of largest size. A coupling is the size of eQVzz/h, for the isotope's tabulated quadrupole moment Q (Stone, IAEA, INDC(NDS)-0833, 2021).", "Spin–orbit coupling is left out, which can move the gradients at and beside Pt. In our tests it moved some heavy elements' by next to nothing, and Bi's in Bi₂Se₃ by over half.", "The gradients are those of the magnetic state, whose order, uneven filling of the orbitals or slight distortion can give a site a gradient or an asymmetry that the structure's symmetry forbids. Where it makes a site's atoms differ, the largest is given. An NQR line leaves out the hyperfine field of that order, which would split it.", "The remaining notes are on the crystal's structure and ground state.", "r²SCAN puts the magnetic metals Cr, Fe and Co too low in energy beside many of their compounds, so one that has been made can seem unstable, most of all where that element is among its competing phases.", "r²SCAN can give a metal moments that are too large, or that the real one lacks, and can choose the wrong order."], "caution": "Some of these results are doubtful; see the notes after them.", "values": {"sites": {"Sc": {"Vzz_1e21_V_per_m2": 2.0, "asymmetry": 0.66, "Vzz_axis": "along ⟨100⟩", "isotope": "45Sc", "quadrupole_coupling_size_MHz": 10.6, "highest_NQR_line_MHz": 2.17}, "Co": {"Vzz_1e21_V_per_m2": 4.39, "asymmetry": 0.54, "isotope": "59Co", "quadrupole_coupling_size_MHz": 44.6, "highest_NQR_line_MHz": 9.26}, "Pt": {"Vzz_1e21_V_per_m2": 0.0}}}, "structure": {"cell": {"a": 8.885}, "sites": [["Sc", "24g", 0, 0.1918, 0.2917], ["Co", "12e", 0.1208, 0, 0.5], ["Pt", "2a", 0, 0, 0]], "relaxed_in": "r²SCAN", "starting_structure": "a calculated one from the Alexandria database"}, "ground_state": {"method": "r²SCAN", "program": "dft", "energy_above_hull_meV_per_atom": 94, "magnetic_order": "ferrimagnetic"}, "notes_on_the_results": {"notes": ["At Co, a coarser mesh of k-points may change the gradient by up to a quarter, or by 0.04 × 10²¹ V/m² where it is small."]}, "run_times": {"this_property": ["r²SCAN single point with electric field gradients, 2 runs (19 atoms, spin-polarised): 78 s (256 k-points) and 1.9 min (500 k-points) on 16 vCPUs (Intel Xeon)."]}}